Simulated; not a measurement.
{"formula": "Sc2TeO6", "space_group": "P4_2/mnm", "property": "point defect", "of": {"defect": "interstitial Te"}, "method": {"name": "HSE06 supercell at one k-point, with the atoms held where r²SCAN left them after a search in PBEsol, and corrected for its size", "program": "VASP 6.6.1, with our DFT code for the band gap and the permittivities, and pydefect 0.10.1 for the correction"}, "notes": ["Charges from +6 to +2 were calculated, in a supercell of 72 atoms whose images lie 9.5 Å apart. There, at one mean-value k-point, away from Γ, VASP relaxed 19 defect structures with PBEsol, and then, with r²SCAN, the best at each charge that the defect held. A relaxation stops, often at its first step in the second functional, once it is predicted to gain under 4 meV more in the first or 8 meV in the second, and that gain is counted. One that runs out of steps may have up to 50 meV left. The size correction (after Kumagai and Oba) uses a static permittivity of 14.7 to 15.6 by axis.", "The remaining notes are on the crystal's structure and ground state.", "The gap in r²SCAN is typically 20 to 30% too narrow, by our tests."], "caution": "Some of these results are doubtful; see the notes after them.", "structure": {"cell": {"a": 4.739, "c": 9.46}, "sites": [["Sc", "4e", 0, 0, 0.3351], ["Te", "2a", 0, 0, 0], ["O", "4f", 0.2889, 0.2889, 0], ["O", "8j", 0.3117, 0.3117, 0.3463]], "relaxed_in": "r²SCAN", "starting_structure": "a calculated one from the Alexandria database"}, "values": {"host_band_gap_eV": 4.35, "stable_charges": null, "transition_levels": [{"charges": "+6/+4", "above_valence_band_eV": 0.6, "below_conduction_band_eV": 3.75}, {"charges": "+4/+2", "above_valence_band_eV": 1.98, "below_conduction_band_eV": 2.37}, {"charges": "+2/+1", "above_valence_band_eV": null, "below_conduction_band_eV": null}, {"charges": "+1/0", "above_valence_band_eV": null, "below_conduction_band_eV": null}]}, "ground_state": {"method": "r²SCAN", "program": "our DFT code", "energy_above_hull_meV_per_atom": 11, "magnetic_order": "none"}, "notes_on_the_results": {"notes": ["VASP then ran HSE06 on five of the defect's structures and on the perfect cell, with the atoms held. Those are the states that were stable in r²SCAN or might become so, and the hybrid hasn't tested any other charge. The valence-band top is the perfect cell's highest level, moved by r²SCAN's step from its k-point to the true top, and the gap of 4.3 eV is HSE06's by our DFT code. These values leave out spin–orbit coupling, which hardly changes the ground state's gap.", "The study in r²SCAN has these doubts. Whether a charge more negative than +2 is stable isn't known, since that turns on an energy that this method can't give. The hybrid ran only on its structures, so a level beside a charge of +1 and 0 isn't settled here either.", "As the Fermi level rises through the gap, the defect's charge seems to go from +6 to +4, then +2, then +1, then 0. (+6/+4) lies 0.60 eV above the valence-band top and 3.75 eV below the conduction-band bottom. It takes more than one electron at once (negative U), and there the charge +5 lies 0.24 eV higher. (+4/+2) lies 1.98 eV above the valence-band top and 2.37 eV below the conduction-band bottom. It takes more than one electron at once (negative U), and there the charge +3 lies 0.39 eV higher. (+2/+1) isn't settled: at a charge of +1, its electron might trap itself in so polar a crystal, and no distortion that would trap it was calculated. (+1/0) isn't settled: at a charge of +1, its electron might trap itself in so polar a crystal, and no distortion that would trap it was calculated. It isn't known whether the defect can turn negative.", "Counting from the valence-band top, the study from r²SCAN's energies, in the same gap, has (+6/+4) at 0.64 eV; (+4/+2) at 2.03 eV; (+2/+1) not settled; (+1/0) not settled. Not all of that study's levels are settled.", "At a charge of +4, it has 4 O at 1.92 to 2.20 Å, and one Sc atom has moved 2.1 Å away from it. At a charge of +2, it has 5 O at 1.94 to 2.16 Å, and one Sc atom has moved 2.1 Å away from it. At a charge of +6, it has 6 O at 1.90 to 1.96 Å, and 2 Sc atoms have moved 0.7 Å away from it.", "At a charge of +2, HSE06 leaves a force of 0.7 eV/Å, net of any in the perfect cell, on an atom, so that state might gain up to some tenths of an eV by relaxing.", "At a charge of +6 the correction for the cell's size is 6.8 eV. It takes the charge as a point, and hasn't been tested here at so high a charge, so what rests on that state is less sure than usual.", "Only its likeliest places were calculated, so a lower one may have been missed. At a charge of +4 and +2 it has pushed one Sc so far that it may have taken that atom's site, and left that atom as the interstitial. The two may then cost less apart. Only the nearest neighbours are listed, so longer bonds may be left out.", "HSE06 often makes so wide a gap too narrow, by a few tenths of an eV or, in the widest, by over 2 eV, so levels may lie further from one edge or both than is given, and one just inside the true gap may be missed.", "The remaining notes are on the crystal's structure and ground state.", "The crystal lies 11 meV per atom above another structure of this formula, one from the Materials Project in space group P321."], "on_the_method": {"known_error": "This sort of defect wasn't checked systematically, but donors' levels deeper than 0.1 eV were 0.3 eV from measured ones on average, and anion vacancies' 0.5 eV."}}, "run_times": {"this_property": ["Our DFT code, r²SCAN single point (18 atoms, 75 k-points): 12 s on 4 vCPUs (Intel Xeon).", "Our DFT code, HSE06 single point with band energies (18 atoms, 32 k-points, bands at 1 k-point): 21 s on 16 vCPUs (AMD EPYC).", "Our DFT code, r²SCAN single point with band energies (18 atoms, 108 k-points, bands at 4 k-points): 21 s on 4 vCPUs (Intel Xeon).", "Our DFT code, r²SCAN DFPT Γ-point phonons, permittivity and Born charges with their ground state (18 atoms, 75 k-points, further k-points of its own for the field's response): 21 s on 16 vCPUs (AMD EPYC).", "pydefect, finite-size charge corrections, 29 runs: 1 to 3 s each on 4 vCPUs (AMD EPYC), summing to 66 s.", "Its runs, timed or not, include those on the perfect crystal, and the semilocal search for the defect's structures."]}}